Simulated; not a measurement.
{"formula": "Sr6Mg2P", "space_group": "P2_1/c", "property": "Bader charges", "method": {"name": "r²SCAN, with Bader's analysis of the density", "program": "our DFT code", "known_error": "In our tests on over 100 crystals, our DFT code's and VASP's mean charges of an element differed by 0.01 e in the median, and by about 0.3 e at most, in perchlorates, where our DFT code's match a calculation with all the electrons."}, "notes": ["A Bader charge is not an oxidation state: in a salt it's usually smaller, and in an alloy it also counts how the atoms share the space.", "Our own script averages the atoms' charges, and gives any maximum of the density on a bond between two like atoms of a non-metal or metalloid to those atoms."], "caution": "Some of these results are doubtful; see the notes after them.", "structure": {"cell": {"a": 8.037, "b": 8.419, "c": 14.196, "beta": 124.16}, "sites": [["Sr", "4e", 0.1698, 0.0088, 0.2468], ["Sr", "4e", 0.2293, 0.704, 0.0377], ["Sr", "4e", 0.3375, 0.1957, 0.036], ["Mg", "4e", 0.2805, 0.0667, 0.7513], ["P", "2a", 0, 0, 0]], "relaxed_in": "r²SCAN", "starting_structure": "a calculated one from the Alexandria database"}, "values": {"mean_charges_e": null}, "ground_state": {"method": "r²SCAN", "program": "our DFT code", "energy_above_hull_meV_per_atom": 76, "magnetic_order": "ferromagnetic", "kind_of_order_is_decided_in_this_method": false}, "notes_on_the_results": {"notes": ["A run for this analysis departs from the ground state's: a moment differs by 1.93 μB. So one of the two isn't converged, or they are in different states. For that reason its figures, which follow, don't count as the crystal's values.", "Bader charges, in e, as each element's mean: Sr +1.09, Mg −2.04 and P −2.19.", "The density has maxima away from the nuclei, whose 0.30 electrons per formula unit belong to no atom.", "The atoms' regions have mean volumes, in Å³, of: Sr 31.1, Mg 79.5 and P 43.9.", "The remaining notes are on the crystal's structure and ground state.", "The magnetic order is undecided, since a rougher run with opposed spins, which are slight within the atomic spheres, ended near or below parallel spins and wasn't followed up. DFT often gives a metal weak moments that the real one lacks, so this one's may not be real."]}, "run_times": {"this_property": ["Our DFT code, r²SCAN single point with Bader charges (18 atoms, 120 k-points, spin-polarised): 25 min on 16 vCPUs (AMD EPYC)."]}}